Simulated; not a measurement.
{"formula": "Rb2NpBr6", "space_group": "P4/mnc", "property": "Bader charges", "method": {"name": "r²SCAN+U (U = 1 eV on Np), with Bader's analysis of the density", "program": "our DFT code", "known_error": "In our tests on over 100 crystals, our DFT code's and VASP's mean charges of an element differed by 0.01 e in the median, and by about 0.3 e at most, in perchlorates, where our DFT code's match a calculation with all the electrons."}, "notes": ["A Bader charge is not an oxidation state: in a salt it's usually smaller, and in an alloy it also counts how the atoms share the space.", "Our own script averages the atoms' charges, and gives any maximum of the density on a bond between two like atoms of a non-metal or metalloid to those atoms.", "The values leave out spin–orbit coupling.", "The remaining notes are on the crystal's structure and ground state.", "The ground state's moments on neptunium are the spins alone, without the orbital moments that spin–orbit coupling brings. The real moments on neptunium, and their order, may be quite different, or they may vanish.", "With spin–orbit coupling a gap in r²SCAN+U is usually too narrow, so it needn't be nearer the real one than the gap without.", "r²SCAN+U can choose the wrong magnetic order, or give one to a crystal that really has none."], "caution": "The crystal's structure or ground state is in some doubt; see the notes after the results.", "structure": {"cell": {"a": 7.666, "c": 11.422}, "sites": [["Rb", "4d", 0, 0.5, 0.25], ["Np", "2a", 0, 0, 0], ["Br", "4e", 0, 0, 0.2435], ["Br", "8h", 0.1992, 0.3002, 0]], "relaxed_in": "r²SCAN+U (U = 1 eV on Np)", "starting_structure": "a guess, made by putting other elements into another crystal's structure, and relaxing or resizing it with learned potentials"}, "values": {"mean_charges_e": {"Rb": 0.88, "Np": 2.16, "Br": -0.65}, "mean_basin_volumes_Å3": {"Rb": 31.3, "Np": 19.3, "Br": 42.0}}, "ground_state": {"method": "r²SCAN+U", "program": "our DFT code", "energy_above_hull_meV_per_atom": 0, "magnetic_order": "antiferromagnetic", "kind_of_order_is_decided_in_this_method": false}, "notes_on_the_results": {"notes": ["The remaining notes are on the crystal's structure and ground state.", "The magnetic order is undecided, since the lowest states are too close to rank with confidence. The spins lie 7.7 Å or more apart and hardly couple, so they would be paramagnetic at all but the lowest temperatures.", "The gap depends on the order: in r²SCAN+U and on the same k-points, another state, with a net moment of 3.0 μB per formula unit, has a gap that is 0.10 eV narrower."]}, "run_times": {"this_property": ["Our DFT code, r²SCAN+U single point with Bader charges (18 atoms, 64 k-points, spin-polarised): 60 s on 16 vCPUs (Intel Xeon)."]}}